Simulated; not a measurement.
{"formula": "SrIr2PdGa4", "space_group": "R-3m", "property": "Bader charges", "method": {"name": "r²SCAN, with Bader's analysis of the density", "program": "our DFT code", "known_error": "In our tests on over 100 crystals, our DFT code's and VASP's mean charges of an element differed by 0.01 e in the median, and by about 0.3 e at most, in perchlorates, where our DFT code's match a calculation with all the electrons."}, "notes": ["Sites are numbered by element in the order of the structure's list, and are given only where an element's atoms differ by 0.05 e or more.", "A Bader charge is not an oxidation state: in a salt it's usually smaller, and in an alloy it also counts how the atoms share the space.", "Our own script averages the atoms' charges, and gives any maximum of the density on a bond between two like atoms of a non-metal or metalloid to those atoms.", "Electrons between the atoms, as in an electride, count as an atom's unless the density has a maximum there.", "The values leave out spin–orbit coupling."], "values": {"mean_charges_e": {"Sr": 1.37, "Ir": -1.26, "Pd": -0.39, "Ga": 0.39}, "charges_of_unlike_sites_e": {"Ga1": 0.71, "Ga2": 0.06}, "mean_basin_volumes_Å3": {"Sr": 20.0, "Ir": 23.7, "Pd": 15.2, "Ga": 15.5}}, "structure": {"cell": {"a": 4.253, "c": 27.714}, "sites": [["Sr", "3a", 0, 0, 0], ["Ir", "6c", 0, 0, 0.2281], ["Pd", "3b", 0, 0, 0.5], ["Ga", "6c", 0, 0, 0.1319], ["Ga", "6c", 0, 0, 0.4066]], "relaxed_in": "r²SCAN", "starting_structure": "a calculated one from the Alexandria database"}, "ground_state": {"method": "r²SCAN", "program": "our DFT code", "energy_above_hull_meV_per_atom": 95, "magnetic_order": "none"}, "run_times": {"this_property": ["Our DFT code, r²SCAN single point with Bader charges (8 atoms, 722 k-points): 23 s on 4 vCPUs (AMD EPYC)."]}}